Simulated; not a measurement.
{"formula": "SrTi2Nb2O6", "space_group": "P4/mmm", "property": "optical response and colour of a metal", "method": {"name": "r²SCAN+U (U = 1.4 eV on Ti)", "program": "dft", "known_error": "In our tests on 21 metals, its reflectance near 633 nm missed the measured one by 4 percentage points in the median, but by 19 to 28 in copper, TiN and AuAl₂, and in an earlier test by 38 in VN."}, "notes": ["The spectrum is that of independent particles, without local fields or spin–orbit coupling. The free electrons' damping isn't calculated, but taken as 0.1 eV. The transitions between bands are smeared by 0.1 eV, and their lifetimes, which would smooth peaks and dips, are left out.", "A reflectance is a flat surface's at normal incidence, and the colour is that of its mirror reflection in daylight. They and ε are means over polarisations. The film is free-standing and has that mean ε, and the sunlight is AM1.5G. The sphere is far smaller than the wavelength, and a value for a range is a mean over photon energy.", "Correlation, which makes the electrons of a narrow d band heavier, is left out, so the real plasma energies are probably lower.", "The lowest plasmon is taken as the first energy at which ε₁ rises through zero with an ε₂ under 2, or under 5 if that zero is sharp. The strongest peak of energy loss can lie far higher."], "caution": "The crystal's structure or ground state is in some doubt; see the notes after the results.", "values": {"unscreened_plasma_energy_of_free_electrons_eV": 1.94, "least_unscreened_plasma_energy_over_polarisations_eV": 0.93, "polarisation_of_plasmon_and_onset": "across c", "lowest_plasmon_eV": 1.03, "interband_onset_eV": null, "width_of_clear_window_above_plasmon_eV": 0.0, "reflectance_percent": {"450 nm": 36, "550 nm": 39, "633 nm": 40, "650 nm": 40}, "permittivity_at_633_nm": {"ε1": 6.2, "ε2": 12}, "interband_ε2": {"0.5 eV": 11, "0.75 eV": 12, "1 eV": 10, "1.25 eV": 8.9, "1.5 eV": 7.2, "2 eV": 12, "3 eV": 6.9, "5 eV": 5.4}, "colour_CIELAB": {"L*": 69, "a*": -2, "b*": 3, "C*": 4}, "sunlight_absorbed_by_an_opaque_piece_percent": 59, "daylight_through_a_10_nm_film_percent": 36, "width_of_hyperbolic_range_eV": 0.33, "absorption_of_a_small_sphere_in_water_um2_per_um3": {"400 to 700 nm": 21, "700 to 1350 nm": 9.4}, "mean_interband_ε2_from_800_to_2500_nm": 9.7}, "structure": {"cell": {"a": 4.08, "c": 8.084}, "sites": [["Sr", "1a", 0, 0, 0], ["Ti", "2h", 0.5, 0.5, 0.2365], ["Nb", "2e", 0, 0.5, 0.5], ["O", "1b", 0, 0, 0.5], ["O", "1c", 0.5, 0.5, 0], ["O", "4i", 0, 0.5, 0.2378]], "relaxed_in": "r²SCAN+U (U = 1.4 eV on Ti)", "starting_structure": "a calculated one, made by putting other elements into a structure from the Materials Project or the Crystallography Open Database and relaxing it with the learned potential PET-OMat"}, "ground_state": {"method": "r²SCAN+U", "program": "dft", "energy_above_hull_meV_per_atom": 51, "magnetic_order": "none"}, "notes_on_the_results": {"notes": ["The free electrons' plasma energy is 1.94 eV (2.3 across c and 0.9 along c). The plasmon is given for light polarised across c, where the crystal conducts best. With the transitions between bands, the lowest plasmon lies at 1.03 eV, where that polarisation's ε₁ rises through zero and ε₂, with the free electrons' part, is 2.6. With such a loss a zero counts only if its width is under a fifth of its energy, and this one's width is 0.14 eV, which depends on the assumed damping. By axis, the lowest plasmons are: 1.03 eV across c and none under 8 eV (a zero at 1.50 eV is too damped) along c.", "Up to 8 eV, the mean ε₂ of the transitions between bands has local peaks of 14 at 0.8 eV, 12 at 2.3 eV and 6.9 at 5.3 eV. For light polarised across c, the ε₂ of the transitions between bands is already over 1 at 0.3 eV, the lowest energy that is looked at, so no onset is given. It is over 1 at the plasmon, so no clear window, in which it would stay under 1, opens there.", "At 633 nm, depending on the polarisation, it reflects 42% across c and 36% along c, a contrast of 5 points by the unrounded values.", "Between 0.5 and 5 eV, a small sphere of it in water absorbs with its most prominent peak at 3.24 eV, where its cross-section for each volume is 43 μm² per μm³ and ε is −0.72 + 5.2i for the polarisation that absorbs most. The sphere's plasmon needs ε₁ near −3.5 and a small ε₂.", "From 0.41 eV to 0.74 eV the crystal is hyperbolic: ε₁ is negative for one polarisation and positive for another, and in both larger in size than ε₂. The loss matters least at 0.60 eV, where ε is −33 + 6.7i across c and 27 + 15i along c. Its lower end is set by the positive ε₁, and just beyond it ε is 15 + 16i along c. Its upper end is set by the positive ε₁, and just beyond it ε is 29 + 31i along c.", "The remaining notes are on the crystal's structure and ground state.", "The crystal comes out as a metal with its U, which suits insulators: a U favours moments, and an order of charges or orbitals that would open a gap can be missed."]}, "run_times": {"this_property": ["r²SCAN+U single point with independent-particle optics (11 atoms, 648 k-points, 324-point k-mesh for the optics, 118 bands, k·p interpolation between the k-points): 85 s on 4 vCPUs (AMD EPYC)."]}}